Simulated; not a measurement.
{"formula": "Ca2(Se2O5)(SeO3)", "space_group": "P-1", "property": "point defect", "of": {"defect": "O vacancy", "site": ["O", "2i", 0.2486, 0.0731, 0.9628]}, "method": {"name": "r²SCAN supercell at one k-point, searched from several starting structures in PBEsol, corrected for its size, and set against HSE06's band edges", "program": "VASP 6.6.1, with our DFT code for the band edges and the permittivity, and pydefect 0.10.1 for the correction", "known_error": "Seven anion vacancies' levels were 0.6 eV from measured ones on average; formation energies were 0.5 eV off for Schottky and Frenkel pairs, nearly all in halides, and a like calculation of neutral oxygen vacancies was 0.8 eV off."}, "notes": ["Charges from +2 to 0 were calculated, in a supercell of 78 atoms whose images lie 10.5 Å apart. There, at one mean-value k-point, away from Γ, VASP relaxed seven defect structures with PBEsol, and then, with r²SCAN, the best at each charge that the defect held. A relaxation stops, often at its first step in the second functional, once it is predicted to gain under 4 meV more in the first or 8 meV in the second, and that gain is counted. One that runs out of steps may have up to 50 meV left. The size correction (after Kumagai and Oba) uses a static permittivity of 6.0 to 11.7 by axis. Of three sites it is on the one that is lowest at a charge of +2, by 0.05 and 1.51 eV in PBEsol. Its other charges were started only there, and on another site its levels may differ. Of the eight sites that O has, only three were calculated.", "The remaining notes are on the crystal's structure and ground state.", "The gap in r²SCAN is typically 20 to 30% too narrow, by our tests."], "caution": "Some of these results are doubtful; see the notes after them.", "structure": {"cell": {"a": 5.521, "b": 8.255, "c": 8.725, "alpha": 92.8, "beta": 95.91, "gamma": 97.33}, "sites": [["Ca", "2i", 0.2079, 0.3392, 0.0381], ["Ca", "2i", 0.258, 0.5442, 0.6525], ["Se", "2i", 0.225, 0.1774, 0.4207], ["Se", "2i", 0.2734, 0.9435, 0.8177], ["Se", "2i", 0.3242, 0.6899, 0.2396], ["O", "2i", 0.0054, 0.0222, 0.3112], ["O", "2i", 0.0484, 0.3147, 0.4782], ["O", "2i", 0.0484, 0.5733, 0.1788], ["O", "2i", 0.1819, 0.7547, 0.8702], ["O", "2i", 0.2486, 0.0731, 0.9628], ["O", "2i", 0.3674, 0.2668, 0.2798], ["O", "2i", 0.4114, 0.6267, 0.4159], ["O", "2i", 0.4903, 0.4178, 0.86]], "relaxed_in": "r²SCAN", "starting_structure": "a calculated one from the Materials Project"}, "values": {"host_band_gap_eV": 4.92, "stable_charges": [2, 1, 0], "further_charges_may_be_stable": true, "transition_levels": [{"charges": "+2/+1", "above_valence_band_eV": 1.32, "below_conduction_band_eV": 3.61}, {"charges": "+1/0", "above_valence_band_eV": 2.07, "below_conduction_band_eV": 2.86}], "formation_energy_with_fermi_level_at_valence_band_top_eV": {"+2": -2.12, "+1": -0.8, "0": 1.27}, "formation_energy_with_fermi_level_in_mid_gap_eV": 1.27, "growth_for_these_energies": {"favours_the_defect": "most", "chemical_potentials_from_elements_at_0_K_eV": {"O": -1.24}, "in_equilibrium_with": ["elemental Se", "solid CaSeO₃ from the Materials Project"]}, "opposite_growth": {"chemical_potentials_from_elements_at_0_K_eV": {"O": -1.1}, "in_equilibrium_with": ["O₂ gas at 1000 K and 1 bar"], "adds_to_formation_energy_eV": 0.14}, "unpaired_electrons": {"+2": 0, "+1": 1, "0": 0}, "capture_of_a_carrier": {"charge_before": 1, "captures": "electron", "zero_phonon_line_eV": 2.86, "relaxation_energy_eV": 1.15, "mean_phonon_energy_meV": 64, "huang_rhys_factor": null, "classical_barrier_to_nonradiative_capture_eV": 0.63, "emission_peak_if_radiative_eV": 1.71, "emission_width_at_300_K_eV": 0.7}}, "ground_state": {"method": "r²SCAN", "program": "our DFT code", "energy_above_hull_meV_per_atom": 0, "magnetic_order": "none"}, "notes_on_the_results": {"notes": ["Aligned by the mean electrostatic potential, HSE06's valence-band top lies 0.60 eV below r²SCAN's, and its conduction-band bottom 0.40 eV above r²SCAN's, whose gap is 3.93 eV with the supercell's settings. Unless it is said below, a deep level stays put while those edges move, so its depth changes by that edge's shift.", "At a charge of +2, its nearest Se (at first 1.65 Å away) moves about 0.3 Å outwards. At a charge of +1, with one unpaired electron and 55% of the atoms' spin on one Se, its nearest Se (at first 1.65 Å away) moves about 0.1 Å inwards. At a charge of 0, its nearest Se (at first 1.65 Å away) moves about 0.05 Å outwards.", "At a charge of +1 the defect can capture an electron from the conduction-band bottom, which frees 2.86 eV. The atoms then move, by 5.0 amu^½ Å in mass-weighted distance, and give 1.15 eV to phonons, so the emission peaks at 1.71 eV. Of that relaxation, 0.35 eV is the correction for the cell's size, mostly for the ions' polarisation beyond it. The motion and its forces are only those within the cell. By the forces that set off that motion, the phonons' mean energy is 64 meV, and so the Huang–Rhys factor is 18. That makes the band 0.64 eV wide at half its height in the cold, and 0.70 eV at 300 K. The two states' parabolas cross 0.63 eV up, which is the classical barrier to capture without light. Any error in HSE06's gap passes into these energies. Stiff modes rule the phonons' mean energy, and far softer ones the atoms' motion, so that Huang–Rhys factor can't be trusted. The electron is taken from its band's edge, though by this method it first traps itself in this crystal, by at least 1.56 eV, which would lower the zero-phonon line by as much. In our tests in GaN, this method's emission peaks were 0.15 to 0.9 eV too low.", "No run was made at a negative charge, since the search stops where PBEsol shows no level of the defect's own for more electrons, so such a state isn't ruled out.", "O₂ is taken as no richer than at 1000 K and 1 bar, and all else is at 0 K. With the Fermi level less than 1.06 eV above the valence-band top its energy is below zero, so it would form until it had pushed the Fermi level back.", "HSE06 often makes so wide a gap too narrow, by a few tenths of an eV or, in the widest, by over 2 eV, so levels may lie further from one edge or both than is given, and one just inside the true gap may be missed. The edges' error also passes into the formation energies of charged states, and of those with a shallow or localised carrier."]}, "run_times": {"this_property": ["Our DFT code, r²SCAN single point (26 atoms, 24 k-points): 18 s on 4 vCPUs (AMD EPYC).", "Our DFT code, HSE06 single point with band energies (26 atoms, 18 k-points, bands at 2 k-points): 3.3 min on 16 vCPUs (AMD EPYC).", "Our DFT code, r²SCAN single point with band energies (26 atoms, 64 k-points, bands at 4 k-points): 13 s on 16 vCPUs (AMD EPYC).", "Our DFT code, r²SCAN DFPT Γ-point phonons, permittivity and Born charges with their ground state (26 atoms, 24 k-points, further k-points of its own for the field's response): 90 s on 16 vCPUs (AMD EPYC).", "pydefect, finite-size charge corrections, 9 runs: 2 to 3 s each on 4 vCPUs, summing to 21 s.", "Its runs, timed or not, include those on the perfect crystal, and any on an element, but not those behind its hull of competing phases."]}}